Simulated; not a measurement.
{"material": "Tl(0001) on YB₆(111) (calcium hexaboride structure)", "family": "metal films on borides", "design": {"metal": "Tl(0001)", "substrate": "YB6(111)"}, "interface": "Tl(0001) on YB₆(111) (calcium hexaboride structure)", "metal_structure": "hcp", "model": "A clean film on a clean face, at 0 K. It is strained to a common cell with at least six of its atoms to a layer, and never to a smaller one or a multiple of that, even where the two lattices match, so it usually meets the face at many different sites. The work of adhesion is the work to part them, or twice the metal's surface energy if that is less. The contact angle follows from it by the Young–Dupré equation.", "method": "r²SCAN+rVV10 with PAW at 450 eV, in the DFT code. The learned potential PET-MAD searched for the face's reconstruction and the film's placing, and DFT relaxed the lowest that it found, with the ceramic's lower half held and the film's outer layers rigid. There is no dipole correction. Each material's crystal and surface energy, and an insulator's band edges, were calculated once beforehand, and aren't among this design's timed runs.", "check_against_measurements": {"summary": "The work of adhesion was compared with published wetting, mostly read at second hand (Samsonov 1973, Passerone 2006 and 2007, and others). Nearly all is of liquid drops, whose works were divided by 0.78, the median ratio of the liquids' measured tensions to the calculated surface energies. On 18 pairs, changes were 1.21 J/m² off, against 1.36 for predicting none. All 18 were calculated to wet fully, though 13 were measured at over 90°, perhaps on oxidised faces. Each value is then twice the metal's surface energy, whatever the substrate. With one disputed pair, Cu on TiB₂, the method is no better than predicting no change. The height is unchecked. Those pairs are all on TiB₂, ZrB₂ and HfB₂, so the other borides are unchecked, as are films of Sb, Bi and compounds.", "properties": {"work of adhesion": {"bar": "missed, with an error in a change of 1.21 J/m² where at most 0.45 was allowed, and 55% of signs right where 80% were needed", "least_change_taken_as_resolved": "1.3 J/m²"}}}, "warnings": ["To fit the cell, the film is strained by over 7% in one direction, far more than a thick film would hold. The work to part is that strained film's, while the metal's surface energy, which sets the contact angle and caps the work of adhesion, is the unstrained one."], "work_of_adhesion_J_per_m2": 0.8, "work_to_part_J_per_m2": 0.8, "work_to_part_before_sides_relax_J_per_m2": 0.84, "work_to_part_by_PET_MAD_J_per_m2": 0.52, "given_back_as_sides_relax_J_per_m2": {"film": 0.03, "ceramic": 0.02}, "contact_angle_degrees": 45, "metal_surface_energy_J_per_m2": 0.47, "ceramic_surface_energy_mean_of_both_faces_J_per_m2": 1.6, "first_layer_above_highest_ceramic_atom_angstrom": 2.5, "first_layer_to_nearest_ceramic_atom": {"Tl–B": {"least_angstrom": 2.65, "mean_angstrom": 2.87, "film_atoms": 11, "film_atoms_near_the_least": 9, "near_means_within_angstrom": 0.35}, "Tl–Y": {"least_angstrom": 3.43, "mean_angstrom": 3.72, "film_atoms": 11, "film_atoms_near_the_least": 7, "near_means_within_angstrom": 0.35}}, "in_the_top_angstrom_of_a_cell_of_the_bare_face": "6 B and 1 Y", "area_angstrom2": 115.6, "film_principal_strains": [0.089, -0.0848], "angle_as_laid_between_film_shortest_in_plane_bond_and_face_shortest_repeat_degrees": 21.8, "k_mesh": [5, 2, 1], "crystals": ["YB₆ is indexed in Pm-3m, with a = 4.084 Å, as DFT relaxed it. It started from the Materials Project's entry mp-2203, which PET-MAD relaxed first."], "structure_relaxed_by_PET_MAD": {"cell_angstrom": [[5.776, 0.0, 0.0], [-0.0, 20.009, 0.0], [0.0, 0.0, 29.841]], "elements": ["B", "B", "B", "B", "B", "B", "B", "B", "B", "B", "B", "B", "Y", "Y", "Y", "Y", "B", "B", "B", "B", "B", "B", "B", "B", "B", "B", "B", "B", "B", "B", "B", "B", "B", "B", "B", "B", "B", "B", "B", "B", "Y", "Y", "Y", "Y", "B", "B", "B", "B", "B", "B", "B", "B", "B", "B", "B", "B", "B", "B", "B", "B", "B", "B", "B", "B", "B", "B", "B", "B", "Y", "Y", "Y", "Y", "B", "B", "B", "B", "B", "B", "B", "B", "B", "B", "B", "B", "B", "B", "B", "B", "B", "B", "B", "B", "B", "B", "B", "B", "Y", "Y", "Y", "Y", "B", "B", "B", "B", "B", "B", "B", "B", "B", "B", "B", "B", "Tl", "Tl", "Tl", "Tl", "Tl", "Tl", "Tl", "Tl", "Tl", "Tl", "Tl", "Tl", "Tl", "Tl", "Tl", "Tl", "Tl", "Tl", "Tl", "Tl", "Tl", "Tl", "Tl", "Tl", "Tl", "Tl", "Tl", "Tl", "Tl", "Tl", "Tl", "Tl", "Tl", "Tl", "Tl", "Tl", "Tl", "Tl", "Tl", "Tl", "Tl", "Tl", "Tl", "Tl"], "positions_angstrom": [[3.692, 14.544, 5.501], [0.804, 19.546, 5.501], [3.692, 4.54, 5.501], [0.804, 9.542, 5.501], [2.086, 14.543, 5.502], [4.974, 19.545, 5.502], [2.086, 4.538, 5.502], [4.974, 9.541, 5.502], [0.0, 10.932, 5.5], [2.888, 15.934, 5.5], [0.0, 0.928, 5.5], [2.888, 5.93, 5.5], [2.886, 11.676, 6.113], [5.774, 16.678, 6.113], [2.886, 1.671, 6.113], [5.774, 6.673, 6.113], [4.915, 13.837, 6.274], [2.027, 18.839, 6.274], [4.915, 3.833, 6.274], [2.027, 8.835, 6.274], [0.862, 13.837, 6.275], [3.75, 18.839, 6.275], [0.862, 3.832, 6.275], [3.75, 8.835, 6.275], [0.0, 12.345, 6.273], [2.888, 17.347, 6.273], [0.0, 2.34, 6.273], [2.888, 7.342, 6.273], [0.869, 12.837, 7.724], [3.757, 17.839, 7.724], [0.869, 2.832, 7.724], [3.757, 7.835, 7.724], [4.907, 12.837, 7.724], [2.018, 17.84, 7.724], [4.907, 2.833, 7.724], [2.018, 7.835, 7.724], [0.0, 14.343, 7.724], [2.888, 19.345, 7.724], [0.0, 4.338, 7.724], [2.888, 9.341, 7.724], [0.0, 10.012, 8.303], [2.888, 15.014, 8.303], [0.0, 0.007, 8.303], [2.888, 5.01, 8.303], [2.018, 12.174, 8.683], [4.906, 17.176, 8.683], [2.018, 2.17, 8.683], [4.906, 7.172, 8.683], [3.758, 12.174, 8.683], [0.87, 17.176, 8.683], [3.758, 2.17, 8.683], [0.87, 7.172, 8.683], [2.888, 10.667, 8.683], [0.0, 15.67, 8.683], [2.888, 0.663, 8.683], [0.0, 5.665, 8.683], [3.768, 11.17, 10.092], [0.884, 16.167, 10.092], [3.75, 1.161, 10.101], [0.886, 6.17, 10.1], [2.018, 11.171, 10.096], [4.909, 16.165, 10.098], [1.998, 1.157, 10.097], [4.911, 6.166, 10.109], [2.894, 12.687, 10.093], [-0.0, 17.68, 10.101], [2.88, 2.678, 10.103], [0.007, 7.69, 10.094], [0.031, 13.317, 10.607], [2.929, 18.337, 10.64], [-0.058, 3.386, 10.628], [2.986, 8.348, 10.592], [4.918, 10.519, 11.033], [2.036, 15.503, 11.031], [4.887, 0.49, 11.047], [2.037, 5.508, 11.049], [0.866, 10.519, 11.038], [3.762, 15.509, 11.044], [0.84, 0.488, 11.041], [3.767, 5.501, 11.061], [2.901, 14.009, 11.039], [5.753, 18.999, 11.053], [2.891, 4.004, 11.055], [5.781, 9.023, 11.03], [3.757, 14.516, 12.495], [0.818, 19.503, 12.506], [3.757, 4.506, 12.516], [0.864, 9.532, 12.486], [2.043, 14.505, 12.487], [4.875, 19.508, 12.499], [2.034, 4.514, 12.508], [4.92, 9.528, 12.492], [5.779, 11.016, 12.49], [2.895, 16.004, 12.49], [5.742, 0.987, 12.488], [2.904, 6.002, 12.503], [2.92, 11.649, 12.692], [5.881, 16.58, 12.727], [2.728, 1.655, 12.732], [5.89, 6.822, 12.732], [4.978, 13.818, 13.269], [2.019, 18.783, 13.297], [4.97, 3.794, 13.307], [2.085, 8.835, 13.261], [0.827, 13.818, 13.282], [3.649, 18.831, 13.297], [0.827, 3.781, 13.282], [3.708, 8.823, 13.28], [0.018, 12.414, 13.28], [2.869, 17.401, 13.294], [0.005, 2.386, 13.284], [2.882, 7.42, 13.267], [4.881, 8.814, 15.808], [7.966, 7.077, 15.877], [5.408, 5.212, 15.78], [4.286, 12.569, 15.846], [7.388, 10.771, 15.742], [3.844, 16.267, 15.692], [6.906, 14.513, 15.883], [9.134, 19.912, 15.87], [6.519, 18.064, 15.835], [8.598, 23.495, 15.818], [6.073, 21.563, 15.81], [7.281, 8.709, 18.736], [4.669, 6.854, 18.787], [7.832, 5.017, 18.768], [6.75, 12.325, 18.719], [4.134, 10.485, 18.732], [6.226, 15.996, 18.828], [9.384, 14.158, 18.755], [5.739, 19.588, 18.801], [8.877, 17.779, 18.645], [5.22, 23.229, 18.642], [8.361, 21.438, 18.825], [5.152, 9.028, 21.583], [8.303, 7.21, 21.583], [5.678, 5.39, 21.583], [4.627, 12.666, 21.583], [7.778, 10.848, 21.583], [4.102, 16.304, 21.583], [7.253, 14.486, 21.583], [9.353, 19.943, 21.583], [6.728, 18.124, 21.583], [8.828, 23.581, 21.583], [6.203, 21.762, 21.583], [7.078, 9.028, 24.341], [4.452, 7.21, 24.341], [7.603, 5.39, 24.341], [6.553, 12.666, 24.341], [3.927, 10.848, 24.341], [6.028, 16.304, 24.341], [9.178, 14.486, 24.341], [5.503, 19.942, 24.341], [8.653, 18.124, 24.341], [4.978, 23.581, 24.341], [8.128, 21.762, 24.341]]}, "structure_relaxed_by_DFT": {"cell_angstrom": [[5.776, 0.0, 0.0], [-0.0, 20.009, 0.0], [0.0, 0.0, 29.841]], "elements": ["B", "B", "B", "B", "B", "B", "B", "B", "B", "B", "B", "B", "Y", "Y", "Y", "Y", "B", "B", "B", "B", "B", "B", "B", "B", "B", "B", "B", "B", "B", "B", "B", "B", "B", "B", "B", "B", "B", "B", "B", "B", "Y", "Y", "Y", "Y", "B", "B", "B", "B", "B", "B", "B", "B", "B", "B", "B", "B", "B", "B", "B", "B", "B", "B", "B", "B", "B", "B", "B", "B", "Y", "Y", "Y", "Y", "B", "B", "B", "B", "B", "B", "B", "B", "B", "B", "B", "B", "B", "B", "B", "B", "B", "B", "B", "B", "B", "B", "B", "B", "Y", "Y", "Y", "Y", "B", "B", "B", "B", "B", "B", "B", "B", "B", "B", "B", "B", "Tl", "Tl", "Tl", "Tl", "Tl", "Tl", "Tl", "Tl", "Tl", "Tl", "Tl", "Tl", "Tl", "Tl", "Tl", "Tl", "Tl", "Tl", "Tl", "Tl", "Tl", "Tl", "Tl", "Tl", "Tl", "Tl", "Tl", "Tl", "Tl", "Tl", "Tl", "Tl", "Tl", "Tl", "Tl", "Tl", "Tl", "Tl", "Tl", "Tl", "Tl", "Tl", "Tl", "Tl"], "positions_angstrom": [[3.692, 14.544, 5.501], [0.804, 19.546, 5.501], [3.692, 4.54, 5.501], [0.804, 9.542, 5.501], [2.086, 14.543, 5.502], [4.974, 19.545, 5.502], [2.086, 4.538, 5.502], [4.974, 9.541, 5.502], [0.0, 10.932, 5.5], [2.888, 15.934, 5.5], [0.0, 0.928, 5.5], [2.888, 5.93, 5.5], [2.886, 11.676, 6.113], [5.774, 16.678, 6.113], [2.886, 1.671, 6.113], [5.774, 6.673, 6.113], [4.915, 13.837, 6.274], [2.027, 18.839, 6.274], [4.915, 3.833, 6.274], [2.027, 8.835, 6.274], [0.862, 13.837, 6.275], [3.75, 18.839, 6.275], [0.862, 3.832, 6.275], [3.75, 8.835, 6.275], [0.0, 12.345, 6.273], [2.888, 17.347, 6.273], [0.0, 2.34, 6.273], [2.888, 7.342, 6.273], [0.869, 12.837, 7.724], [3.757, 17.839, 7.724], [0.869, 2.832, 7.724], [3.757, 7.835, 7.724], [4.907, 12.837, 7.724], [2.018, 17.84, 7.724], [4.907, 2.833, 7.724], [2.018, 7.835, 7.724], [0.0, 14.343, 7.724], [2.888, 19.345, 7.724], [0.0, 4.338, 7.724], [2.888, 9.341, 7.724], [0.0, 10.012, 8.303], [2.888, 15.014, 8.303], [0.0, 0.007, 8.303], [2.888, 5.01, 8.303], [2.018, 12.174, 8.683], [4.906, 17.176, 8.683], [2.018, 2.17, 8.683], [4.906, 7.172, 8.683], [3.758, 12.174, 8.683], [0.87, 17.176, 8.683], [3.758, 2.17, 8.683], [0.87, 7.172, 8.683], [2.888, 10.667, 8.683], [0.0, 15.67, 8.683], [2.888, 0.663, 8.683], [0.0, 5.665, 8.683], [3.764, 11.168, 10.102], [0.878, 16.169, 10.099], [3.763, 1.163, 10.102], [0.876, 6.167, 10.102], [2.016, 11.17, 10.104], [4.906, 16.17, 10.104], [2.014, 1.162, 10.108], [4.904, 6.166, 10.106], [2.891, 12.683, 10.1], [0.0, 17.681, 10.105], [2.887, 2.677, 10.108], [0.001, 7.682, 10.103], [-0.004, 13.364, 10.49], [2.865, 18.346, 10.52], [-0.002, 3.313, 10.512], [2.89, 8.367, 10.5], [4.909, 10.51, 11.06], [2.023, 15.509, 11.053], [4.906, 0.499, 11.059], [2.022, 5.506, 11.06], [0.873, 10.513, 11.064], [3.765, 15.508, 11.06], [0.872, 0.495, 11.067], [3.76, 5.508, 11.068], [2.893, 14.004, 11.054], [5.773, 19.0, 11.066], [2.888, 3.999, 11.069], [5.779, 9.003, 11.062], [3.752, 14.512, 12.505], [0.849, 19.504, 12.518], [3.749, 4.508, 12.513], [0.868, 9.515, 12.505], [2.027, 14.508, 12.494], [4.895, 19.509, 12.501], [2.018, 4.513, 12.51], [4.914, 9.516, 12.506], [5.778, 11.012, 12.503], [2.888, 16.009, 12.495], [5.768, 0.995, 12.502], [2.886, 6.008, 12.505], [2.897, 11.707, 12.707], [5.797, 16.643, 12.72], [2.886, 1.676, 12.726], [5.8, 6.686, 12.708], [4.971, 13.822, 13.312], [2.045, 18.786, 13.341], [4.95, 3.798, 13.33], [2.088, 8.834, 13.317], [0.822, 13.826, 13.328], [3.679, 18.822, 13.316], [0.808, 3.797, 13.306], [3.716, 8.81, 13.331], [0.016, 12.41, 13.31], [2.896, 17.393, 13.33], [-0.004, 2.389, 13.326], [2.882, 7.408, 13.318], [4.912, 8.915, 15.84], [8.043, 7.051, 15.909], [5.466, 5.222, 15.832], [4.382, 12.56, 15.903], [7.519, 10.705, 15.782], [3.893, 16.226, 15.729], [7.015, 14.425, 15.88], [9.131, 19.876, 15.875], [6.514, 18.076, 15.855], [8.611, 23.52, 15.84], [6.043, 21.592, 15.838], [7.182, 8.732, 18.621], [4.614, 6.858, 18.633], [7.742, 5.038, 18.682], [6.7, 12.323, 18.596], [4.057, 10.523, 18.659], [6.143, 16.031, 18.664], [9.299, 14.179, 18.655], [5.638, 19.598, 18.685], [8.8, 17.768, 18.54], [5.111, 23.243, 18.556], [8.274, 21.454, 18.671], [5.15, 9.008, 21.342], [8.3, 7.189, 21.342], [5.675, 5.37, 21.342], [4.625, 12.646, 21.342], [7.775, 10.827, 21.342], [4.1, 16.284, 21.342], [7.25, 14.465, 21.342], [9.351, 19.922, 21.342], [6.725, 18.103, 21.342], [8.826, 23.56, 21.342], [6.2, 21.741, 21.342], [7.075, 9.008, 24.101], [4.45, 7.189, 24.101], [7.6, 5.37, 24.101], [6.55, 12.646, 24.101], [3.925, 10.827, 24.101], [6.025, 16.284, 24.101], [9.176, 14.465, 24.101], [5.5, 19.922, 24.101], [8.65, 18.103, 24.101], [4.975, 23.56, 24.101], [8.125, 21.741, 24.101]]}, "run_times": ["search of a film's placings with PET-MAD (156 atoms): 106 s on 16 vCPUs (AMD EPYC).", "r²SCAN+rVV10 relaxation of a slab, 5 runs (44 to 156 atoms): 95 to 806 s each on 16 vCPUs (Intel Xeon)."]}